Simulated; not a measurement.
{"formula": "W2O2(PO4)(P2O7)", "space_group": "P-1", "property": "electric field gradients and quadrupole couplings", "method": {"name": "r²SCAN+U (U = 3 eV on W)", "program": "dft", "known_error": "In our tests on 74 crystals, none a known magnet or with a U, 83 quadrupole couplings lay typically 10% from the measured ones, but small ones can be far off, and in four salts with nearly degenerate d orbitals Fe's Mössbauer splittings were mostly 1.6 to 3 times too large."}, "notes": ["The gradients are for atoms at rest. Vzz is the tensor's principal value of largest size. A coupling is the size of eQVzz/h, for the isotope's tabulated quadrupole moment Q (Stone, IAEA, INDC(NDS)-0833, 2021). A site's number counts its element's sites in the structure's order.", "Spin–orbit coupling is left out, which can move the gradients at and beside W. In our tests it moved some heavy elements' by next to nothing, and Bi's in Bi₂Se₃ by over half.", "We haven't compared a gradient at W1 and W2 with measurement, so the known error doesn't cover it.", "The gradients are those of the magnetic state, whose order, uneven filling of the orbitals or slight distortion can give a site a gradient or an asymmetry that the structure's symmetry forbids. Where it makes a site's atoms differ, the largest is given. An NQR line leaves out the hyperfine field of that order, which would split it.", "The remaining notes are on the crystal's structure and ground state.", "The gap in r²SCAN+U may be too narrow, but a U on Mo or W can also open a gap in a crystal that is really a metal.", "The magnetic orders were compared without spin–orbit coupling, which is strong on W, and can change which is lowest.", "r²SCAN+U can choose the wrong magnetic order, or give one to a crystal that really has none.", "A U can give moments to a compound with one d electron that really has none, as it does the metal SrVO₃, and VO₂, whose ions really pair."], "caution": "The crystal's structure or ground state is in some doubt; see the notes after the results.", "values": {"sites": {"W1": {"Vzz_1e21_V_per_m2": -28.8, "asymmetry": 0.21}, "W2": {"Vzz_1e21_V_per_m2": 10.2, "asymmetry": 0.66}, "P1": {"Vzz_1e21_V_per_m2": -4.41, "asymmetry": 0.79}, "P2": {"Vzz_1e21_V_per_m2": 4.99, "asymmetry": 0.35}, "P3": {"Vzz_1e21_V_per_m2": -2.27, "asymmetry": 0.66}, "O1": {"Vzz_1e21_V_per_m2": 9.97, "asymmetry": 0.31, "Vzz_axis": "at 16° to its shortest bond (to P)", "isotope": "17O", "quadrupole_coupling_size_MHz": 6.17, "highest_NQR_line_MHz": 1.82}, "O2": {"Vzz_1e21_V_per_m2": 11.1, "asymmetry": 0.26, "Vzz_axis": "towards a neighbouring P", "isotope": "17O", "quadrupole_coupling_size_MHz": 6.88, "highest_NQR_line_MHz": 2.04}, "O3": {"Vzz_1e21_V_per_m2": 9.16, "asymmetry": 0.29, "Vzz_axis": "towards a neighbouring P", "isotope": "17O", "quadrupole_coupling_size_MHz": 5.67, "highest_NQR_line_MHz": 1.67}, "O4": {"Vzz_1e21_V_per_m2": 11.2, "asymmetry": 0.25, "Vzz_axis": "towards a neighbouring P", "isotope": "17O", "quadrupole_coupling_size_MHz": 6.95, "highest_NQR_line_MHz": 2.06}, "O5": {"Vzz_1e21_V_per_m2": -5.92, "asymmetry": 0.05, "Vzz_axis": "towards a neighbouring W", "isotope": "17O", "quadrupole_coupling_size_MHz": 3.67, "highest_NQR_line_MHz": 1.1}, "O6": {"Vzz_1e21_V_per_m2": 10.6, "asymmetry": 0.12, "Vzz_axis": "towards a neighbouring P", "isotope": "17O", "quadrupole_coupling_size_MHz": 6.54, "highest_NQR_line_MHz": 1.96}, "O7": {"Vzz_1e21_V_per_m2": 10.9, "asymmetry": 0.1, "Vzz_axis": "towards a neighbouring P", "isotope": "17O", "quadrupole_coupling_size_MHz": 6.76, "highest_NQR_line_MHz": 2.02}, "O8": {"Vzz_1e21_V_per_m2": 12.8, "asymmetry": 0.61, "Vzz_axis": "at 28° to its shortest bond (to P)", "isotope": "17O", "quadrupole_coupling_size_MHz": 7.94, "highest_NQR_line_MHz": 2.24}, "O9": {"Vzz_1e21_V_per_m2": 10.3, "asymmetry": 0.09, "Vzz_axis": "towards a neighbouring P", "isotope": "17O", "quadrupole_coupling_size_MHz": 6.38, "highest_NQR_line_MHz": 1.91}, "O10": {"Vzz_1e21_V_per_m2": 11.0, "asymmetry": 0.26, "Vzz_axis": "towards a neighbouring P", "isotope": "17O", "quadrupole_coupling_size_MHz": 6.81, "highest_NQR_line_MHz": 2.02}, "O11": {"Vzz_1e21_V_per_m2": -5.56, "asymmetry": 0.1, "Vzz_axis": "towards a neighbouring W", "isotope": "17O", "quadrupole_coupling_size_MHz": 3.44, "highest_NQR_line_MHz": 1.03}, "O12": {"Vzz_1e21_V_per_m2": 10.7, "asymmetry": 0.21, "Vzz_axis": "towards a neighbouring P", "isotope": "17O", "quadrupole_coupling_size_MHz": 6.64, "highest_NQR_line_MHz": 1.98}, "O13": {"Vzz_1e21_V_per_m2": 11.1, "asymmetry": 0.39, "Vzz_axis": "towards a neighbouring P", "isotope": "17O", "quadrupole_coupling_size_MHz": 6.89, "highest_NQR_line_MHz": 2.01}}}, "structure": {"cell": {"a": 6.348, "b": 7.489, "c": 11.429, "alpha": 77.28, "beta": 86.43, "gamma": 78.12}, "sites": [["W", "2i", 0.1949, 0.2021, 0.1005], ["W", "2i", 0.2477, 0.1957, 0.5973], ["P", "2i", 0.1161, 0.4576, 0.3212], ["P", "2i", 0.2577, 0.7861, 0.3327], ["P", "2i", 0.2719, 0.9473, 0.8857], ["O", "2i", 0.0723, 0.7913, 0.4232], ["O", "2i", 0.1059, 0.8214, 0.8909], ["O", "2i", 0.1115, 0.4615, 0.6497], ["O", "2i", 0.1335, 0.3512, 0.2184], ["O", "2i", 0.179, 0.3752, 0.9769], ["O", "2i", 0.2337, 0.1154, 0.7842], ["O", "2i", 0.2476, 0.334, 0.425], ["O", "2i", 0.2398, 0.6232, 0.2641], ["O", "2i", 0.2407, 0.9648, 0.2399], ["O", "2i", 0.2553, 0.0066, 0.0074], ["O", "2i", 0.3265, 0.9718, 0.5847], ["O", "2i", 0.4716, 0.7254, 0.3944], ["O", "2i", 0.4953, 0.8209, 0.8809]], "relaxed_in": "r²SCAN+U (U = 3 eV on W)", "starting_structure": "a calculated one from the Materials Project"}, "ground_state": {"method": "r²SCAN+U", "program": "dft", "energy_above_hull_meV_per_atom": 6, "magnetic_order": "ferromagnetic", "kind_of_order_is_decided_in_this_method": false}, "notes_on_the_results": {"notes": ["By Löwdin's projections, O13's p orbital along the axis of Vzz holds 1.52 electrons, and the two across it 1.77 each on average; O4's p orbital along the axis of Vzz holds 1.52 electrons, and the two across it 1.76 each on average; O8's p orbital along the axis of Vzz holds 1.48 electrons, and the two across it 1.80 each on average. These counts move charge from anions to cations, so they compare only between sites with like neighbours, and to about 0.03 electron. In our tests such counts followed large changes of a gradient, but not always those of about 10%.", "The remaining notes are on the crystal's structure and ground state.", "The magnetic order is undecided, since the lowest states are too close to rank with confidence.", "The electrons with a U may settle in several states, and this is the lowest that a search found in this cell."]}, "run_times": {"this_property": ["r²SCAN+U single point with electric field gradients (36 atoms, 96 k-points, spin-polarised): 85 s on 16 vCPUs (Intel Xeon).", "r²SCAN+U single point (36 atoms, 96 k-points, spin-polarised): 1.8 min on 16 vCPUs (AMD EPYC).", "Together these used 52 vCPU-minutes."]}}